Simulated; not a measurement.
{"material": "Pt(111) on HfO₂(111) (baddeleyite structure)", "family": "metal films on oxides and halides", "design": {"metal": "Pt(111)", "substrate": "HfO2(111)"}, "interface": "Pt(111) on HfO₂(111) (baddeleyite structure)", "metal_structure": "fcc", "model": "A clean film on a clean face, at 0 K. It is strained to a common cell with at least six of its atoms to a layer, and never to a smaller one or a multiple of that, even where the two lattices match, so it usually meets the face at many different sites. The work of adhesion is the work to part them, or twice the metal's surface energy if that is less. The contact angle follows from it by the Young–Dupré equation.", "method": "r²SCAN+rVV10 with PAW at 450 eV, in the DFT code. The learned potential PET-MAD searched for the face's reconstruction and the film's placing, and DFT relaxed the lowest that it found, with the ceramic's lower half held and the film's outer layers rigid. There is no dipole correction. Each material's crystal and surface energy, and an insulator's band edges, were calculated once beforehand, and aren't among this design's timed runs.", "check_against_measurements": {"summary": "The work of adhesion was compared with published wetting, mostly read at second hand (Harding 1970, Ogino 1973, Li 1992, Gladkikh 2015, and others). Nearly all is of liquid drops, whose works were divided by 0.78, the median ratio of the liquids' measured tensions to the calculated surface energies. On 46 pairs, changes were 0.73 J/m² off, against 0.84 for predicting none, but changes of substrate alone were no better than predicting none, and Fe, Co and Ni on silica came out about 1 J/m² too low. So the least change is supported only for a change of metal. A single contact angle, fitted to all pairs, does better, at 0.60. Pairs that reacted in the laboratory were left out, though some are allowed here, such as Ti on MgO. The angle was not scored, and the height and the barrier are unchecked. Three pairs that were found later, on Y₂O₃ and BaTiO₃, were missed by 0.4 to 0.6 J/m², and leave those figures nearly as they are. Only 16 of the listed crystals were compared, so the rest are unchecked, as are films of Sb, Bi and compounds.", "properties": {"work of adhesion": {"bar": "missed, with an error in a change of 0.73 J/m² where at most 0.45 was allowed, and 73% of signs right where 80% were needed", "least_change_taken_as_resolved": "0.8 J/m²"}}, "failed": {"a work of adhesion's change between two substrates": "an error in a change of 0.68 J/m², against a bar of 0.45 and 0.60 for predicting no change"}}, "work_of_adhesion_J_per_m2": 1.23, "work_to_part_J_per_m2": 1.23, "work_to_part_before_sides_relax_J_per_m2": 1.72, "work_to_part_by_PET_MAD_J_per_m2": 0.73, "given_back_as_sides_relax_J_per_m2": {"film": 0.17, "ceramic": 0.32}, "contact_angle_degrees": 115, "metal_surface_energy_J_per_m2": 2.1, "ceramic_surface_energy_mean_of_both_faces_J_per_m2": 1.7, "first_layer_above_highest_ceramic_atom_angstrom": 1.84, "first_layer_to_nearest_ceramic_atom": {"Pt–O": {"least_angstrom": 2.0, "mean_angstrom": 2.61, "film_atoms": 15, "film_atoms_near_the_least": 6, "near_means_within_angstrom": 0.35}, "Pt–Hf": {"least_angstrom": 2.91, "mean_angstrom": 3.18, "film_atoms": 15, "film_atoms_near_the_least": 10, "near_means_within_angstrom": 0.35}}, "in_the_top_angstrom_of_a_cell_of_the_bare_face": "4 O and 1 Hf", "area_angstrom2": 97.4, "film_principal_strains": [0.0411, -0.0653], "angle_as_laid_between_film_shortest_in_plane_bond_and_face_shortest_repeat_degrees": 27.7, "k_mesh": [4, 2, 1], "electron_barrier_with_HSE06_edges_eV": 2.61, "ceramic_HSE06_gap_on_its_mesh_eV": 5.71, "barrier_range_over_the_middle_atoms_eV": 1.01, "barrier_definition": "The bulk's HSE06 conduction edge, lined up on the electrostatic potential at the slab's middle atoms, less the slab's r²SCAN+rVV10 Fermi level. The range is the span of those atoms' line-ups. That span is between single sites of a thin, relaxed slab, and isn't the mean's error. In 173 test designs the innermost atoms alone moved the mean by at most about 0.25 eV.", "bulk_HSE06_and_r2SCAN_edges_seconds_on_16_CPUs": 60, "crystals": ["HfO₂ is indexed in P21/c, with a = 5.092 Å, b = 5.184 Å, c = 5.259 Å, β = 99.3°, as DFT relaxed it."], "structure_relaxed_by_PET_MAD": {"cell_angstrom": [[-3.101, 6.702, 0.0], [-11.432, -6.702, 0.0], [0.0, 0.0, 27.602]], "elements": ["O", "O", "O", "O", "O", "O", "O", "O", "Hf", "Hf", "Hf", "Hf", "Hf", "Hf", "Hf", "Hf", "O", "O", "O", "O", "O", "O", "O", "O", "O", "O", "O", "O", "O", "O", "O", "O", "Hf", "Hf", "Hf", "Hf", "Hf", "Hf", "Hf", "Hf", "O", "O", "O", "O", "O", "O", "O", "O", "O", "O", "O", "O", "O", "O", "O", "O", "Hf", "Hf", "Hf", "Hf", "Hf", "Hf", "Hf", "Hf", "O", "O", "O", "O", "O", "O", "O", "O", "Pt", "Pt", "Pt", "Pt", "Pt", "Pt", "Pt", "Pt", "Pt", "Pt", "Pt", "Pt", "Pt", "Pt", "Pt", "Pt", "Pt", "Pt", "Pt", "Pt", "Pt", "Pt", "Pt", "Pt", "Pt", "Pt", "Pt", "Pt", "Pt", "Pt", "Pt", "Pt", "Pt", "Pt", "Pt", "Pt", "Pt", "Pt", "Pt", "Pt", "Pt", "Pt", "Pt", "Pt", "Pt", "Pt", "Pt", "Pt", "Pt", "Pt", "Pt", "Pt", "Pt", "Pt", "Pt", "Pt", "Pt", "Pt", "Pt", "Pt"], "positions_angstrom": [[-3.96, 3.54, 5.5], [-8.126, -3.162, 5.5], [-8.328, 2.864, 5.762], [-12.493, -3.838, 5.762], [-3.152, -1.296, 5.832], [-10.419, -1.296, 5.832], [-6.62, -0.48, 6.024], [-13.886, -0.48, 6.024], [-4.305, 5.24, 6.432], [-8.47, -1.462, 6.432], [-4.905, -1.871, 6.506], [-12.171, -1.871, 6.506], [-2.942, 2.302, 6.684], [-10.209, 2.302, 6.684], [-6.9, 1.568, 6.77], [-11.066, -5.134, 6.77], [-1.537, 0.674, 7.08], [-8.804, 0.674, 7.08], [-4.849, 1.566, 7.152], [-9.015, -5.136, 7.152], [-2.656, 4.088, 7.614], [-6.821, -2.614, 7.614], [-6.973, 3.426, 7.744], [-11.138, -3.276, 7.744], [-4.659, -0.916, 8.302], [-11.925, -0.916, 8.302], [-4.828, 5.121, 8.471], [-8.993, -1.581, 8.471], [-6.836, 0.906, 8.705], [-11.001, -5.796, 8.705], [-2.926, 1.838, 8.887], [-10.193, 1.838, 8.887], [-4.829, 0.87, 9.251], [-12.096, 0.87, 9.251], [-1.436, 0.379, 9.336], [-8.703, 0.379, 9.336], [-6.686, 4.411, 9.484], [-10.852, -2.291, 9.484], [-3.251, 3.931, 9.613], [-7.406, -2.785, 9.617], [-5.138, 2.958, 9.946], [-9.289, -3.731, 9.957], [-5.431, -2.818, 10.182], [-12.688, -2.871, 10.142], [-3.268, -0.374, 10.376], [-10.547, -0.347, 10.361], [-3.428, 5.731, 10.513], [-7.638, -0.992, 10.532], [-1.156, 1.326, 11.18], [-8.353, 1.368, 11.139], [-5.407, 0.721, 11.238], [-12.697, 0.781, 11.248], [-3.247, 3.26, 11.652], [-7.397, -3.465, 11.69], [-6.604, 4.047, 11.792], [-10.739, -2.596, 11.757], [-8.497, 3.129, 12.197], [-12.668, -3.515, 12.148], [-5.109, 2.589, 12.098], [-9.284, -4.067, 12.138], [-0.023, -0.067, 12.337], [-7.278, -0.097, 12.321], [-3.814, -0.558, 12.401], [-11.119, -0.529, 12.375], [-5.675, -1.442, 12.681], [-12.96, -1.424, 12.531], [-1.809, -0.848, 12.945], [-9.116, -0.58, 12.997], [-6.874, 1.784, 13.108], [-11.129, -4.772, 13.084], [-3.97, 1.284, 13.222], [-11.363, 1.24, 13.276], [-13.996, 2.438, 15.158], [-16.427, 3.686, 15.046], [-11.719, 3.788, 15.077], [-14.266, 5.137, 15.193], [-13.724, -0.332, 15.271], [-9.475, 5.218, 15.16], [-11.977, 6.499, 15.094], [-11.447, 1.138, 15.3], [-7.105, 6.437, 15.417], [-9.731, 7.98, 15.168], [-9.228, 2.546, 15.064], [-4.783, 7.702, 15.389], [-7.246, 9.052, 15.003], [-6.976, 3.88, 15.267], [-4.555, 5.017, 14.889], [-13.035, 1.066, 17.556], [-15.633, 2.431, 17.591], [-10.781, 2.448, 17.56], [-13.336, 3.728, 17.468], [-15.915, 5.071, 17.57], [-8.53, 3.823, 17.561], [-11.077, 5.134, 17.492], [-13.614, 6.435, 17.55], [-6.202, 5.133, 17.591], [-8.843, 6.533, 17.521], [-11.375, 7.811, 17.446], [-3.89, 6.429, 17.597], [-6.52, 7.865, 17.624], [-9.086, 9.177, 17.551], [-6.853, 10.515, 17.165], [-12.121, -0.209, 19.836], [-14.679, 1.131, 19.836], [-9.835, 1.131, 19.836], [-12.393, 2.472, 19.836], [-14.951, 3.812, 19.836], [-7.549, 2.472, 19.836], [-10.107, 3.812, 19.836], [-12.665, 5.152, 19.836], [-5.262, 3.812, 19.836], [-7.82, 5.152, 19.836], [-10.378, 6.493, 19.836], [-2.976, 5.152, 19.836], [-5.534, 6.493, 19.836], [-8.092, 7.833, 19.836], [-5.805, 9.173, 19.836], [-14.008, 2.472, 22.102], [-16.566, 3.812, 22.102], [-11.722, 3.812, 22.102], [-14.28, 5.152, 22.102], [-13.736, -0.209, 22.102], [-9.435, 5.152, 22.102], [-11.993, 6.493, 22.102], [-11.45, 1.131, 22.102], [-7.149, 6.493, 22.102], [-9.707, 7.833, 22.102], [-9.164, 2.472, 22.102], [-4.862, 7.833, 22.102], [-7.42, 9.173, 22.102], [-6.877, 3.812, 22.102], [-4.591, 5.152, 22.102]]}, "structure_relaxed_by_DFT": {"cell_angstrom": [[-3.101, 6.702, 0.0], [-11.432, -6.702, 0.0], [0.0, 0.0, 27.602]], "elements": ["O", "O", "O", "O", "O", "O", "O", "O", "Hf", "Hf", "Hf", "Hf", "Hf", "Hf", "Hf", "Hf", "O", "O", "O", "O", "O", "O", "O", "O", "O", "O", "O", "O", "O", "O", "O", "O", "Hf", "Hf", "Hf", "Hf", "Hf", "Hf", "Hf", "Hf", "O", "O", "O", "O", "O", "O", "O", "O", "O", "O", "O", "O", "O", "O", "O", "O", "Hf", "Hf", "Hf", "Hf", "Hf", "Hf", "Hf", "Hf", "O", "O", "O", "O", "O", "O", "O", "O", "Pt", "Pt", "Pt", "Pt", "Pt", "Pt", "Pt", "Pt", "Pt", "Pt", "Pt", "Pt", "Pt", "Pt", "Pt", "Pt", "Pt", "Pt", "Pt", "Pt", "Pt", "Pt", "Pt", "Pt", "Pt", "Pt", "Pt", "Pt", "Pt", "Pt", "Pt", "Pt", "Pt", "Pt", "Pt", "Pt", "Pt", "Pt", "Pt", "Pt", "Pt", "Pt", "Pt", "Pt", "Pt", "Pt", "Pt", "Pt", "Pt", "Pt", "Pt", "Pt", "Pt", "Pt", "Pt", "Pt", "Pt", "Pt", "Pt", "Pt"], "positions_angstrom": [[-3.96, 3.54, 5.5], [-8.126, -3.162, 5.5], [-8.328, 2.864, 5.762], [-12.493, -3.838, 5.762], [-3.152, -1.296, 5.832], [-10.419, -1.296, 5.832], [-6.62, -0.48, 6.024], [-13.886, -0.48, 6.024], [-4.305, 5.24, 6.432], [-8.47, -1.462, 6.432], [-4.905, -1.871, 6.506], [-12.171, -1.871, 6.506], [-2.942, 2.302, 6.684], [-10.209, 2.302, 6.684], [-6.9, 1.568, 6.77], [-11.066, -5.134, 6.77], [-1.537, 0.674, 7.08], [-8.804, 0.674, 7.08], [-4.849, 1.566, 7.152], [-9.015, -5.136, 7.152], [-2.656, 4.088, 7.614], [-6.821, -2.614, 7.614], [-6.973, 3.426, 7.744], [-11.138, -3.276, 7.744], [-4.659, -0.916, 8.302], [-11.925, -0.916, 8.302], [-4.828, 5.121, 8.471], [-8.993, -1.581, 8.471], [-6.836, 0.906, 8.705], [-11.001, -5.796, 8.705], [-2.926, 1.838, 8.887], [-10.193, 1.838, 8.887], [-4.829, 0.87, 9.251], [-12.096, 0.87, 9.251], [-1.436, 0.379, 9.336], [-8.703, 0.379, 9.336], [-6.686, 4.411, 9.484], [-10.852, -2.291, 9.484], [-3.246, 3.928, 9.615], [-7.401, -2.793, 9.618], [-5.149, 2.953, 9.942], [-9.292, -3.728, 9.952], [-5.431, -2.794, 10.179], [-12.692, -2.863, 10.124], [-3.265, -0.373, 10.37], [-10.547, -0.34, 10.346], [-3.45, 5.718, 10.514], [-7.656, -1.01, 10.535], [-1.149, 1.333, 11.158], [-8.315, 1.384, 11.103], [-5.41, 0.695, 11.221], [-12.712, 0.775, 11.223], [-3.248, 3.214, 11.635], [-7.383, -3.528, 11.67], [-6.601, 4.049, 11.786], [-10.741, -2.598, 11.734], [-8.494, 3.114, 12.211], [-12.676, -3.518, 12.148], [-5.115, 2.576, 12.08], [-9.281, -4.064, 12.143], [-0.012, -0.056, 12.325], [-7.278, -0.096, 12.304], [-3.815, -0.576, 12.391], [-11.134, -0.554, 12.346], [-5.697, -1.456, 12.686], [-12.986, -1.438, 12.478], [-1.814, -0.825, 12.917], [-9.135, -0.511, 12.934], [-6.862, 1.777, 13.077], [-11.132, -4.762, 13.065], [-4.013, 1.254, 13.207], [-11.461, 1.178, 13.26], [-14.002, 2.421, 15.139], [-16.43, 3.671, 14.96], [-11.734, 3.778, 14.949], [-14.268, 5.115, 15.122], [-13.731, -0.354, 15.199], [-9.472, 5.208, 15.085], [-11.999, 6.496, 15.052], [-11.444, 1.123, 15.262], [-7.091, 6.412, 15.353], [-9.746, 7.958, 15.15], [-9.243, 2.552, 14.967], [-4.798, 7.7, 15.319], [-7.266, 9.052, 14.968], [-6.986, 3.856, 15.194], [-4.574, 5.01, 14.847], [-13.067, 1.083, 17.486], [-15.648, 2.453, 17.502], [-10.796, 2.479, 17.469], [-13.335, 3.755, 17.404], [-15.931, 5.079, 17.466], [-8.55, 3.848, 17.464], [-11.096, 5.152, 17.391], [-13.633, 6.454, 17.474], [-6.218, 5.156, 17.513], [-8.859, 6.544, 17.443], [-11.398, 7.846, 17.382], [-3.911, 6.434, 17.499], [-6.534, 7.882, 17.529], [-9.098, 9.201, 17.47], [-6.856, 10.52, 17.122], [-12.138, -0.18, 19.736], [-14.696, 1.161, 19.736], [-9.852, 1.161, 19.736], [-12.41, 2.501, 19.736], [-14.968, 3.842, 19.736], [-7.566, 2.501, 19.736], [-10.124, 3.842, 19.736], [-12.682, 5.182, 19.736], [-5.279, 3.842, 19.736], [-7.837, 5.182, 19.736], [-10.395, 6.522, 19.736], [-2.993, 5.182, 19.736], [-5.551, 6.522, 19.736], [-8.109, 7.863, 19.736], [-5.822, 9.203, 19.736], [-14.025, 2.501, 22.002], [-16.583, 3.842, 22.002], [-11.739, 3.842, 22.002], [-14.297, 5.182, 22.002], [-13.753, -0.18, 22.002], [-9.452, 5.182, 22.002], [-12.01, 6.522, 22.002], [-11.467, 1.161, 22.002], [-7.166, 6.522, 22.002], [-9.724, 7.863, 22.002], [-9.181, 2.501, 22.002], [-4.879, 7.863, 22.002], [-7.437, 9.203, 22.002], [-6.894, 3.842, 22.002], [-4.608, 5.182, 22.002]]}, "run_times": ["search of a film's placings with PET-MAD (132 atoms): 86 s on 16 vCPUs (Intel Xeon).", "r²SCAN+rVV10 relaxation of a slab, 5 runs (60 to 132 atoms): 111 to 486 s each on 16 vCPUs (AMD EPYC, Intel Xeon).", "r²SCAN+rVV10 levels of a slab (132 atoms): 199 s on 16 vCPUs (AMD EPYC)."]}